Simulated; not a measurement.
{"fragment": "CuO(iPr-amd)", "formula": "CuC8H17N2O", "abbreviations": {"iPr-amd": "N,N'-diisopropylacetamidinate, C8H17N2"}, "face": "Cu(111)", "about": "Part of a network of reactions for the thermal atomic layer deposition of Cu on itself. The slab was cut from the crystal at rev-vdW-DF2's lattice (a = 3.608 Å), and is 6.2 Å thick, with its lowest 50% of atoms held. In rev-vdW-DF2's tests of this slab with Cl, CO and an adatom, a finer k-mesh than the energies' moved an energy of adsorption by up to 0.02 eV (1.4%), a wider cell (where the site was the same) by 0.03 eV (2.2%), and more held layers by 0.04 eV (3.0%), where the percentages are of those energies' mean size.", "method": "Plane-wave PAW DFT. rev-vdW-DF2 made the structures and vibrations, from starts that learned potentials proposed, and r²SCAN+rVV10, optB88-vdW and RPBE are single points on those structures. optB88-vdW is close kin to rev-vdW-DF2, so their agreement shows little, and RPBE has no dispersion, so it binds large fragments too weakly. A star marks what is adsorbed. Each fragment is alone in its cell on a clean face, where a film that grows is crowded and rough. Energies are electronic, with no zero-point energy unless they say so. The slab is Cu100, with its lowest 50 atoms held, in a cell of 1.41 nm² by 25 Å, with a dipole correction. Its k-mesh is 2×2 shifted for structures and 3×3 shifted for energies, which are extrapolated from a Gaussian smearing of 0.2 eV. Each energy had a search for lower electronic states. rev-vdW-DF2's also tested for a magnet, and the other methods have spin only where it found one. Free molecules and solids were relaxed in rev-vdW-DF2 too, in cells and meshes of their own, and each method has one cutoff for them and the slab. Atoms count as bonded within 1.22 times the sum of their covalent radii plus 0.1 Å, and hollows of different stacking aren't told apart. Wavenumbers are with the slab held still, so by the reduced mass the stretch of a bond to one of its atoms is too low, by up to about half where that atom is much the lighter.", "search": "The learned potential PET-MAD relaxed 112 starts, which were made by docking it at random sites. It then tried 96 changes to the lowest. Another learned potential relaxed 144 more starts. DFT relaxed 4 of the proposed structures.", "known_errors": ["Against 9 binding energies of H, O and small molecules on Ru, Rh and Ir, derived from measurements, the mean absolute error was 0.33 eV (29% of the mean size) in rev-vdW-DF2, 0.49 (43%) in r²SCAN+rVV10, 0.33 (29%) in optB88-vdW and 0.29 (25%) in RPBE. In rev-vdW-DF2, all of them were too strong. RPBE's error is mostly that of NH₃ and two alkanes, which it binds too weakly or not at all. In rev-vdW-DF2, 7 differences between them of over 0.2 eV (0.61 on average) were 25% off, and 100% had the right sign. So rev-vdW-DF2 missed our pass mark (0.2 eV and 25%, with differences under 50% off and 85% right in sign). Trends between faces are barely tested. No measured case had a halogen, a precursor or a large ligand, or was on Mo or a compound.", "In all 26 whole reactions that were checked against tabulated enthalpies (of metal halides, carbonyls and RuO₄), all four methods put the way from the gaseous precursor to the film too far uphill, by a mean 1.6 to 1.9 eV a molecule (47% to 57% of the mean size). Their spread doesn't show this error, and how it's shared among the steps is unknown.", "A random 75 early fragments were searched again, about three times as hard and from another seed. In rev-vdW-DF2 that found a state over 0.1 eV lower (3% of a mean formation energy) in 6 of them, by at most 0.8 eV. The larger ones among them had had about 50 to 65 starts on PET-MAD, where later ones have 112."], "first_starts_that_became_something_else_on_PET-MAD": {"Cu(iPr-amd)* + O*": 2}, "formation_energy_eV": {"reaction": "Cu(solid) + 8 CH4(g) + 2 NH3(g) + H2O(g) → CuO(iPr-amd)* + 11.5 H2(g)", "rev-vdW-DF2": 6.84, "r²SCAN+rVV10": 7.27, "optB88-vdW": 6.46, "RPBE": 10.5, "range": "4.04 eV, 52% of their mean size (0.81 eV without RPBE)", "signs": "agree"}, "in_rev-vdW-DF2": {"bonded": "Cu to 3 Cu; N to 1 Cu; O to 3 Cu", "bonds_to_the_slab_Å": {"Cu1–Cu(s)": [2.45, 2.52, 2.73], "N18–Cu(s)": [2.03], "O29–Cu(s)": [1.97, 1.98, 2.01]}, "own_bonds_Å": {"C2–C6": 1.52, "Cu1–N7": 1.86, "C6–N7": 1.35, "N7–C8": 1.48, "C8–C10": 1.53, "C8–C14": 1.53, "C6–N18": 1.34, "N18–C19": 1.48, "C19–C21": 1.53, "C19–C25": 1.54, "Cu1–O29": 1.83}, "bader_charge_e": -0.88, "bader_charges_e": {"Cu1": 0.6, "C2": 0.01, "C6": 1.0, "N7": -1.09, "C8": 0.35, "C10": 0.01, "C14": 0.01, "N18": -1.09, "C19": 0.34, "C21": 0.02, "C25": 0.01, "O29": -1.03}, "work_function_eV": {"clean": 5.04, "with_it": 4.05}, "d_band_centre_of_the_bonded_atoms_when_clean_eV": -2.45, "largest_move_of_a_slab_atom_Å": 0.39, "wavenumbers_cm-1": "28 48 52 55 89 95 108 130 133 155 176 180 192 198 218 223 238 270 274 279 321 340 355 374 407 426 477 482 528 565 569 692 769 837 861 891 898 914 925 931 989 1007 1025 1091 1105 1114 1135 1153 1162 1253 1277 1284 1307 1339 1341 1354 1358 1363 1373 1406 1415 1420 1424 1430 1432 1435 1439 1440 1451 1469 2665 2876 2889 2901 2925 2936 2972 2976 2978 2982 3001 3003 3004 3018 3018 3044 3076", "poses_and_their_eV_above_it_on_the_structures_mesh": [["Cu to 3 Cu; N to 1 Cu; O to 3 Cu", 0.0], ["Cu to 2 Cu; N to 2 Cu; O to 3 Cu", 0.12], ["Cu to 2 Cu; N to 2 Cu; O to 3 Cu", 0.14]], "structure_Å": "Cu1 0.00 0.00 2.02; C2 1.31 -3.04 4.50; H3 1.98 -3.87 4.21; H4 0.47 -3.47 5.06; H5 1.86 -2.38 5.18; C6 0.81 -2.32 3.26; N7 1.15 -1.04 3.06; C8 2.24 -0.39 3.81; H9 2.07 -0.55 4.89; C10 3.61 -0.96 3.43; H11 4.40 -0.51 4.05; H12 3.66 -2.05 3.54; H13 3.84 -0.73 2.38; C14 2.22 1.12 3.60; H15 1.24 1.55 3.86; H16 2.99 1.60 4.22; H17 2.44 1.38 2.54; N18 0.03 -2.96 2.38; C19 -0.81 -4.11 2.80; H20 -1.33 -4.40 1.86; C21 -1.94 -3.67 3.73; H22 -2.65 -4.50 3.88; H23 -2.49 -2.83 3.28; H24 -1.58 -3.35 4.72; C25 -0.11 -5.40 3.26; H26 -0.77 -6.25 3.06; H27 0.14 -5.41 4.33; H28 0.82 -5.57 2.68; O29 -1.29 1.07 1.28; Cu(s) -1.41 -0.46 -0.01; Cu(s) 1.28 -0.39 -0.03; Cu(s) 0.01 1.89 0.05; Cu(s) -0.04 -2.58 0.39; Cu(s) -2.67 1.85 0.10"}, "run_times": ["a search for a fragment's poses with the learned potential PET-MAD (129 atoms): 2,797 s on 16 vCPUs (Intel Xeon).", "relaxations with a learned potential, and not DFT (129 atoms): 42 s on one shared H100.", "rev-vdW-DF2 relaxation of a slab, 5 runs (100 to 129 atoms): 52 to 2,116 s each on 16 vCPUs (AMD EPYC, Intel Xeon).", "rev-vdW-DF2 single point on a slab, with a search for lower electronic states, 3 runs (100 to 129 atoms): 39 to 812 s each on 16 vCPUs (AMD EPYC, Intel Xeon).", "r²SCAN+rVV10 single point on a slab, with a search for lower electronic states, 2 runs (100 to 129 atoms): 264 to 902 s each on 16 vCPUs (AMD EPYC, Intel Xeon).", "optB88-vdW single point on a slab, with a search for lower electronic states, 2 runs (100 to 129 atoms): 194 to 228 s each on 16 vCPUs (Intel Xeon).", "RPBE single point on a slab, with a search for lower electronic states, 2 runs (100 to 129 atoms): 93 to 118 s each on 16 vCPUs (AMD EPYC, Intel Xeon).", "rev-vdW-DF2 force constants of an adsorbate by finite differences in the DFT code, 5 runs (129 atoms): 907 to 1,989 s each on 16 vCPUs (AMD EPYC, Intel Xeon)."]}